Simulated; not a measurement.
{"formula": "CsUCl6", "space_group": "R-3m", "property": "effective masses", "method": {"name": "r²SCAN+U without spin–orbit coupling or phonons, as the bare bands' conductivity masses, averaged over each edge's carriers at 300 K", "program": "The DFT code and BoltzTraP2 26.3.1"}, "notes": ["A carrier's mass is the harmonic mean over directions.", "The distance to the next band is the least at one k-point, among the states within 0.1 eV of the edge.", "The masses are averaged over magnetic domains.", "The moments are held in their order, which a real crystal may have lost at 300 K. Another order, even of nearly the same energy, can halve or double a heavy mass.", "Values are capped at 50 mₑ. A heavier mass is only rough, and the interpolation's noise can make it far too light.", "These masses can depend strongly on the U, and with the same U two codes differed by a quarter in one of our tests. Real carriers in such a crystal may hop as small polarons, which are left out.", "In reality an actinide's 5f bands are much changed by spin–orbit coupling and by correlation, which are left out, so the figures for any edge that is made of them are only a rough guide.", "The remaining notes are on the crystal's structure and ground state.", "The ground state's moments on uranium are the spins alone, without the orbital moments that spin–orbit coupling brings. The real moments on uranium, and their order, may be quite different, or they may vanish.", "In our tests on UO₂, CeO₂ and CeF₃, the gap in r²SCAN+U was about 1 to 3 eV too narrow (against the measured gaps in Chen and Kaltsoyannis, J. Phys. Chem. C 126, 11426, 2022; Lukens et al., Chemical Science, 2023; and Itoh et al., Journal of Luminescence, 2009).", "With spin–orbit coupling a gap in r²SCAN+U is usually too narrow, so it needn't be nearer the real one than the gap without.", "r²SCAN+U can choose the wrong magnetic order, or give one to a crystal that really has none."], "caution": "Some of these results are doubtful; see the notes after them.", "structure": {"cell": {"a": 7.138, "c": 19.607}, "sites": [["Cs", "3a", 0, 0, 0], ["U", "3b", 0, 0, 0.5], ["Cl", "18h", 0.1664, 0.8336, 0.4248]], "relaxed_in": "r²SCAN+U (U = 1 eV on uranium)", "starting_structure": "a calculated one from the Open Quantum Materials Database"}, "values": {"electron_mass_mₑ": 7.4, "electron_masses_by_direction_mₑ": {"in the ab plane": 5.8, "along c": 17}, "electron_density_of_states_mass_mₑ": 13, "effective_density_of_conduction_states_at_300_K_per_cm3": 1.2e+21, "distance_to_the_next_conduction_band_of_its_spin_eV": 0.0, "hole_mass_mₑ": "over 50", "hole_masses_by_direction_mₑ": {"in the ab plane": "over 50", "along c": "over 50"}, "hole_density_of_states_mass_mₑ": 26, "effective_density_of_valence_states_at_300_K_per_cm3": 3.4e+21, "distance_to_the_next_valence_band_of_its_spin_eV": 0.17}, "ground_state": {"method": "r²SCAN+U", "program": "dft", "energy_above_hull_meV_per_atom": 22, "magnetic_order": "antiferromagnetic"}, "notes_on_the_results": {"notes": ["Holes: 18000 mₑ in the ab plane and 14000 along c, with a harmonic mean of 16000. Their density-of-states mass, with all bands and valleys, is 26.2 mₑ. At the edge's own wavevector, the next band of its spin lies 0.21 eV lower. Among the states within 0.1 eV of the edge, that vertical distance falls to about 0.17 eV.", "The magnetic cell is twice as large as the crystal's primitive cell. That folds the bands, so the next band can be the same one, brought from another wavevector.", "The remaining notes are on the crystal's structure and ground state.", "The crystal lies 22 meV per atom above another structure of this formula, one from Alexandria in space group R-3m too but with its atoms arranged differently.", "The spins lie 7.1 Å or more apart and hardly couple, so they would be paramagnetic at all but the lowest temperatures."], "on_the_method": {"known_error": "We have no test on magnets or on bands as narrow as its electrons' and holes', whose masses depend strongly on the functional and the U, and whose real carriers often hop as small polarons."}}, "run_times": {"this_property": ["r²SCAN+U single point with band energies, 6 runs (16 atoms, 100 k-points, spin-polarised): from 25 s (bands at 1 k-point) to 2.4 min (bands at 320 k-points) on 16 vCPUs (Intel Xeon), summing to 8.6 min.", "BoltzTraP2, band interpolation and Boltzmann transport (16 atoms, 30 bands, 310 irreducible k-points): 8 s on 4 vCPUs (AMD EPYC).", "Together these used 2.3 vCPU-hours."]}}